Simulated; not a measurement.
{"formula": "Sr2CaPd4Sb3", "space_group": "P-4m2", "property": "surface energy and work function", "of": {"face": "(1 0 0)", "terminations": ["SrCaPd2Sb, with SrPd2Sb2 at 2.31 Å beneath it as cut", "SrPd2Sb2, with SrCaPd2Sb at 2.31 Å beneath it as cut"]}, "method": {"name": "r²SCAN on a slab", "program": "dft", "known_error": "In our r²SCAN tests, work functions were 0.2 eV too low on average and up to 0.7 (37 faces of 16 crystals), and five elements' mean surface energies within 21% of measurement; compounds' are untested."}, "notes": ["The surface stress is rough: in our test on one face of a metal, it went from 0.8 to 1.9 N/m with the mesh and the thickness.", "The cut breaks 11.6 Sr–Pd (3.43 to 3.58 Å), 9.7 Sr–Sb (3.46 to 3.84 Å), 5.8 Pd–Sb (2.70 to 2.81 Å), 3.9 Ca–Sb (3.27 Å), 3.9 Pd–Pd (3.27 Å), 1.9 Ca–Pd (2.81 Å) and 1.9 Sr–Ca (3.84 Å) bonds per nm², for the two new faces together.", "The slab's two sides differ, so its energy and stress are their means, and any pair of numbers is in the order of the terminations.", "The slab is bare and stoichiometric. A learned potential (PET-OMat) chose its cut and starting positions, from which r²SCAN relaxed it, with its middle held. A reconstruction may have been missed, and no other thickness was tried.", "The values leave out spin–orbit coupling."], "structure": {"cell": {"a": 4.623, "c": 11.198}, "sites": [["Sr", "2g", 0, 0.5, 0.2736], ["Ca", "1a", 0, 0, 0], ["Pd", "1c", 0.5, 0.5, 0.5], ["Pd", "1d", 0, 0, 0.5], ["Pd", "2g", 0, 0.5, 0.8572], ["Sb", "1b", 0.5, 0.5, 0], ["Sb", "2g", 0, 0.5, 0.6243]], "relaxed_in": "r²SCAN", "starting_structure": "a calculated one from the Alexandria database", "slab": {"atoms": 30, "thickness_A": 13.9, "surface_cell": {"a": 4.62, "b": 11.2, "gamma": 90.0}}}, "values": {"mean_surface_energy_J_per_m2": 0.84, "work_function_eV": [3.19, 3.99], "mean_tensile_surface_stress_averaged_over_directions_N_per_m": 0.9, "outer_atoms_move_out_from_slab_middle_A": [{"Sr": -0.19, "Ca": 0.04, "Pd": {"least": -0.68, "greatest": -0.3}, "Sb": 0.42}, {"Sr": -0.04, "Pd": {"least": -0.31, "greatest": -0.02}, "Sb": {"least": 0.0, "greatest": 0.18}}]}, "ground_state": {"method": "r²SCAN", "program": "dft", "energy_above_hull_meV_per_atom": 47, "magnetic_order": "none"}, "run_times": {"this_property": ["The learned potential PET-OMat, first guess at the structure, which DFT may not use (10 atoms): 11 s on 4 vCPUs (AMD EPYC).", "The learned potential PET-OMat, screening and relaxations of candidate slabs, 3 runs (at most 112 atoms): from 25 s (1 face) to 7.1 min (13 faces) on 16 vCPUs (AMD EPYC), summing to 8.0 min.", "r²SCAN relaxation in a fixed cell, 4 runs (cell with vacuum): from 11 s (10 atoms, 64 k-points, 5 steps) to 3.6 min (40 atoms, 18 k-points, 6 steps) on 16 vCPUs, summing to 6.1 min.", "r²SCAN single point, 7 runs: from 28 s (10 atoms, 864 k-points) to 1.8 min (40 atoms, 45 k-points, cell with vacuum) on 16 vCPUs, summing to 8.2 min.", "r²SCAN single point (10 atoms, 144 k-points, cell with vacuum): 37 s on 4 vCPUs (AMD EPYC).", "Together these used 6.0 vCPU-hours.", "These runs were for 4 cuts of its faces together."]}}